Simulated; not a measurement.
{"formula": "WPd7Pt4", "space_group": "P-1", "property": "electric field gradients and quadrupole couplings", "method": {"name": "r²SCAN", "program": "our DFT code", "known_error": "These runs use's own PAW data, which differ from the ground state's."}, "notes": ["The gradients are for atoms at rest. Vzz is the tensor's principal value of largest size. A coupling is the size of eQVzz/h, for the isotope's tabulated quadrupole moment Q (Stone, IAEA, INDC(NDS)-0833, 2021). A site's number counts its element's sites in the structure's order.", "Spin–orbit coupling is left out, which can move the gradients at and beside W and Pt. In our tests it moved some heavy elements' by next to nothing, and Bi's in Bi₂Se₃ by over half."], "caution": "Some of these results are doubtful; see the notes after them.", "structure": {"cell": {"a": 4.769, "b": 5.583, "c": 7.305, "alpha": 101.19, "beta": 108.7, "gamma": 90.21}, "sites": [["W", "1a", 0, 0, 0], ["Pd", "1c", 0, 0.5, 0], ["Pd", "2i", -0.0001, 0.1689, 0.6716], ["Pd", "2i", 0.4926, 0.4176, 0.6642], ["Pd", "2i", 0.4971, 0.2458, 0.9998], ["Pt", "2i", 0.0035, 0.6777, 0.6777], ["Pt", "2i", 0.4888, 0.0803, 0.3268]], "relaxed_in": "r²SCAN", "starting_structure": "a calculated one from the Alexandria database"}, "values": {"sites": {"W": {"Vzz_1e21_V_per_m2": -12.2, "asymmetry": 0.77}, "Pd1": {"Vzz_1e21_V_per_m2": 8.53, "asymmetry": 0.28, "isotope": "105Pd", "quadrupole_coupling_size_MHz": 136, "highest_NQR_line_MHz": 40.2}, "Pd2": {"Vzz_1e21_V_per_m2": 4.53, "asymmetry": 0.3, "isotope": "105Pd", "quadrupole_coupling_size_MHz": 72.4, "highest_NQR_line_MHz": 21.3}, "Pd3": {"Vzz_1e21_V_per_m2": 1.42, "asymmetry": 0.37, "isotope": "105Pd", "quadrupole_coupling_size_MHz": 22.6, "highest_NQR_line_MHz": 6.61}, "Pd4": {"Vzz_1e21_V_per_m2": 7.01, "asymmetry": 0.46, "isotope": "105Pd", "quadrupole_coupling_size_MHz": 112, "highest_NQR_line_MHz": 32.3}, "Pt1": {"Vzz_1e21_V_per_m2": 12.9, "asymmetry": 0.19, "Vzz_axis": "along its bonds to Pt and W"}, "Pt2": {"Vzz_1e21_V_per_m2": 9.32, "asymmetry": 0.12, "Vzz_axis": "along its bonds to Pd and W"}}}, "ground_state": {"method": "r²SCAN", "program": "our DFT code", "energy_above_hull_meV_per_atom": 32, "magnetic_order": "none"}, "notes_on_the_results": {"notes": ["By Löwdin's projections in our DFT code, Pt1's d orbitals hold 8.96 electrons, and dxy + dx²−y² − (dxz + dyz)/2 − dz² is +0.10, with z along the axis of Vzz; Pt2's d orbitals hold 8.96 electrons, and dxy + dx²−y² − (dxz + dyz)/2 − dz² is +0.10, with z along the axis of Vzz. These counts move charge from anions to cations, so they compare only between sites with like neighbours, and to about 0.03 electron. A positive imbalance makes Vzz more positive, but uneven p orbitals, which aren't counted, often outweigh it.", "The gradient at Pd1, Pd2, Pd3, Pd4, Pt1 and Pt2 is what is left of large parts that cancel. In our repeats of gradients over 0.3 × 10²¹ V/m² that passed our other checks, our DFT code's and VASP's sizes differed by over a quarter at 3 of 36 sites of Pd.", "At W, Pd1, Pd2, Pd3 and Pd4, a coarser mesh of k-points may change the gradient by up to a quarter, or by 0.04 × 10²¹ V/m² where it is small.", "We haven't compared a gradient at W, Pt1 and Pt2 with measurement, so the known error doesn't cover it."]}, "run_times": {"this_property": ["Our DFT code, r²SCAN single point with electric field gradients (12 atoms, 1,056 k-points): 3.0 min on 16 vCPUs (Intel Xeon).", "Our DFT code, r²SCAN single point with electric field gradients on a coarser k-mesh as a check (12 atoms, 540 k-points): 29 s on 16 vCPUs (Intel Xeon).", "Our DFT code, r²SCAN single point (12 atoms, 540 k-points): 46 s on 16 vCPUs (AMD EPYC).", "Together these used 69 vCPU-minutes."]}}